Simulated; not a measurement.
{"formula": "Rh2CuZn", "space_group": "P4/mmm", "property": "optical response and colour of a metal", "method": {"name": "r²SCAN", "program": "dft", "known_error": "In our tests on 21 metals, its reflectance near 633 nm missed the measured one by 4 percentage points in the median, but by 19 to 28 in copper, TiN and AuAl₂, and in an earlier test by 38 in VN."}, "notes": ["The spectrum is that of independent particles, without local fields or spin–orbit coupling. The free electrons' damping isn't calculated, but taken as 0.1 eV. The transitions between bands are smeared by 0.1 eV, and their lifetimes, which would smooth peaks and dips, are left out.", "A reflectance is a flat surface's at normal incidence, and the colour is that of its mirror reflection in daylight. They and ε are means over polarisations. The film is free-standing and has that mean ε, and the sunlight is AM1.5G. The sphere is far smaller than the wavelength, and a value for a range is a mean over photon energy.", "r²SCAN puts the filled d bands of Cu too high, so any transitions from them begin too low, in a true metal by some tenths of an eV. These are the figures of the magnetic order that is given, and can change much with that order. The plasma energy and colour can be far off if the moments are false.", "The lowest plasmon is taken as the first energy at which ε₁ rises through zero with an ε₂ under 2, or under 5 if that zero is sharp. The strongest peak of energy loss can lie far higher. Over 8 eV ε₁ often grazes zero, so the plasmon can be many eV wide, and another zero could have counted. Its energy hasn't been tested against measurement."], "caution": "The crystal's structure or ground state is in some doubt; see the notes after the results.", "values": {"unscreened_plasma_energy_of_free_electrons_eV": 6.09, "least_unscreened_plasma_energy_over_polarisations_eV": 5.99, "polarisation_of_plasmon_and_onset": "none, as they are those of the mean ε", "lowest_plasmon_eV": 19.1, "interband_onset_eV": null, "reflectance_percent": {"450 nm": 55, "550 nm": 54, "633 nm": 57, "650 nm": 59}, "permittivity_at_633_nm": {"ε1": -5.5, "ε2": 14}, "interband_ε2": {"0.5 eV": 87, "0.75 eV": 51, "1 eV": 28, "1.25 eV": 22, "1.5 eV": 19, "2 eV": 14, "3 eV": 13, "5 eV": 4.9}, "plasmonic_quality_−ε1/ε2_at_633_nm": 0.39, "colour_CIELAB": {"L*": 79, "a*": 1, "b*": -1, "C*": 1}, "sunlight_absorbed_by_an_opaque_piece_percent": 32, "daylight_through_a_10_nm_film_percent": 27, "width_of_hyperbolic_range_eV": 0.0, "absorption_of_a_small_sphere_in_water_um2_per_um3": {"400 to 700 nm": 18, "700 to 1350 nm": 4.5}, "mean_interband_ε2_from_800_to_2500_nm": 36}, "structure": {"cell": {"a": 4.183, "c": 2.978}, "sites": [["Rh", "2e", 0, 0.5, 0.5], ["Cu", "1a", 0, 0, 0], ["Zn", "1c", 0.5, 0.5, 0]], "relaxed_in": "r²SCAN", "starting_structure": "a calculated one from the Open Quantum Materials Database"}, "ground_state": {"method": "r²SCAN", "program": "dft", "energy_above_hull_meV_per_atom": 67, "magnetic_order": "ferromagnetic"}, "notes_on_the_results": {"notes": ["The free electrons' plasma energy is 6.09 eV (6.0 across c and 6.3 along c). The mean ε₁ first rises through zero at 7.29 eV, but with an ε₂ of 3.3 that is too damped to count as a plasmon. With such a loss a zero counts only if its width is under a fifth of its energy, and this one's width is 4.07 eV. The lowest zero that is sharp, or has little loss, is the plasmon at 19.10 eV.", "The mean ε₂ of the transitions between bands is already over 1 at 0.3 eV, the lowest energy that is looked at, so no onset is given. A clear window, in which it stays under 1 just above the plasmon, is looked for only where the plasmon lies under 5 eV.", "The absorption of a small sphere of it in water has no strong, clear peak between 0.5 and 5 eV, but rises to 85 μm² per μm³ by 5 eV. The sphere's plasmon needs ε₁ near −3.5 and a small ε₂.", "From 5.53 eV to 6.11 eV, ε₁ is negative for one polarisation and positive for another, and that is the widest of several such stretches. But to count as hyperbolic it has to be larger in size than ε₂ in both, and no such range is 0.05 eV wide. Within that stretch it comes nearest at 5.80 eV, where ε is −1.0 + 5.0i across c and 1.0 + 5.0i along c.", "The remaining notes are on the crystal's structure and ground state.", "DFT often gives a metal weak moments that the real one lacks, so this one's may not be real.", "The ground state leaves out spin–orbit coupling, which is strong on Rh, and can change or remove the moments, and with them the order and any gap."]}, "run_times": {"this_property": ["r²SCAN single point with independent-particle optics (4 atoms, 3,872 k-points, 1,936-point k-mesh for the optics, 62 bands, k·p interpolation between the k-points, spin-polarised): 2.3 min on 4 vCPUs (Intel Xeon)."]}}